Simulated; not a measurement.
{"formula": "MnPt6Zn", "space_group": "P4/mmm", "property": "optical response and colour of a metal", "method": {"name": "r²SCAN", "program": "dft", "known_error": "In our tests on 21 metals, its reflectance near 633 nm missed the measured one by 4 percentage points in the median, but by 19 to 28 in copper, TiN and AuAl₂, and in an earlier test by 38 in VN."}, "notes": ["The spectrum is that of independent particles, without local fields or spin–orbit coupling. The free electrons' damping isn't calculated, but taken as 0.1 eV. The transitions between bands are smeared by 0.1 eV, and their lifetimes, which would smooth peaks and dips, are left out.", "A reflectance is a flat surface's at normal incidence, and the colour is that of its mirror reflection in daylight. They and ε are means over polarisations. The film is free-standing and has that mean ε, and the sunlight is AM1.5G. The sphere is far smaller than the wavelength, and a value for a range is a mean over photon energy. The dip is the lowest clear local minimum from 390 to 750 nm, and its place is only rough.", "These are the figures of the magnetic order that is given, and can change much with that order. The plasma energy and colour can be far off if the moments are false.", "The lowest plasmon is taken as the first energy at which ε₁ rises through zero with an ε₂ under 2, or under 5 if that zero is sharp.", "The remaining notes are on the crystal's structure and ground state.", "r²SCAN can give a metal moments that are too large, or that the real one lacks, and can choose the wrong order."], "values": {"unscreened_plasma_energy_of_free_electrons_eV": 5.76, "polarisation_of_plasmon_and_onset": "none, as they are those of the mean ε", "lowest_plasmon_eV": null, "interband_onset_eV": null, "reflectance_percent": {"450 nm": 68, "550 nm": 58, "633 nm": 60, "650 nm": 61}, "permittivity_at_633_nm": {"ε1": -4.9, "ε2": 24}, "dip_in_reflectance": {"wavelength_nm": 570, "reflectance_percent": 57}, "interband_ε2": {"0.5 eV": 55, "0.75 eV": 58, "1 eV": 45, "1.25 eV": 36, "1.5 eV": 30, "2 eV": 23, "3 eV": 14, "5 eV": 4.9}, "plasmonic_quality_−ε1/ε2_at_633_nm": 0.21, "colour_CIELAB": {"L*": 82, "a*": 2, "b*": -7, "C*": 7}, "sunlight_absorbed_by_an_opaque_piece_percent": 32, "daylight_through_a_10_nm_film_percent": 17, "width_of_hyperbolic_range_eV": 0.0, "absorption_of_a_small_sphere_in_water_um2_per_um3": {"400 to 700 nm": 11, "700 to 1350 nm": 3.9}, "mean_interband_ε2_from_800_to_2500_nm": 44}, "structure": {"cell": {"a": 3.905, "c": 7.785}, "sites": [["Mn", "1a", 0, 0, 0], ["Pt", "1c", 0.5, 0.5, 0], ["Pt", "1d", 0.5, 0.5, 0.5], ["Pt", "4i", 0, 0.5, 0.2507], ["Zn", "1b", 0, 0, 0.5]], "relaxed_in": "r²SCAN", "starting_structure": "a calculated one from the Alexandria database"}, "ground_state": {"method": "r²SCAN", "program": "dft", "energy_above_hull_meV_per_atom": 0, "magnetic_order": "ferromagnetic"}, "notes_on_the_results": {"notes": ["The free electrons' plasma energy is 5.76 eV (5.8 across c and 5.7 along c). The mean ε₁ first rises through zero at 6.06 eV, but with an ε₂ of 4.8 that is too damped to count as a plasmon. With such a loss a zero counts only if its width is under a fifth of its energy, and this one's width is more than that energy. The mean ε has no plasmon up to 24 eV.", "Up to 8 eV, the mean ε₂ of the transitions between bands has a local peak of 29 at 2.4 eV. It is already over 1 at 0.3 eV, the lowest energy that is looked at, so no onset is given.", "The absorption of a small sphere of it in water has no strong, clear peak between 0.5 and 5 eV, but rises to 109 μm² per μm³ by 5 eV. The sphere's plasmon needs ε₁ near −3.5 and a small ε₂.", "From 5.95 eV to 6.20 eV, ε₁ is negative for one polarisation and positive for another, and that is the widest of several such stretches. But to count as hyperbolic it has to be larger in size than ε₂ in both, and no such range is 0.05 eV wide. Within that stretch it comes nearest at 6.08 eV, where ε is 0.20 + 5.0i across c and −0.32 + 4.5i along c."]}, "run_times": {"this_property": ["r²SCAN single point with independent-particle optics (8 atoms, 810 k-points, 405-point k-mesh for the optics, 144 bands, k·p interpolation between the k-points, spin-polarised): 2.4 min on 4 vCPUs (AMD EPYC)."]}}